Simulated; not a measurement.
{"formula": "Y2Ir5InGa2", "space_group": "P4/mbm", "property": "optical response and colour of a metal", "method": {"name": "r²SCAN", "program": "dft", "known_error": "In our tests on 21 metals, its reflectance near 633 nm missed the measured one by 4 percentage points in the median, but by 19 to 28 in copper, TiN and AuAl₂, and in an earlier test by 38 in VN."}, "notes": ["The spectrum is that of independent particles, without local fields or spin–orbit coupling. The free electrons' damping isn't calculated, but taken as 0.1 eV. The transitions between bands are smeared by 0.1 eV, and their lifetimes, which would smooth peaks and dips, are left out.", "A reflectance is a flat surface's at normal incidence, and the colour is that of its mirror reflection in daylight. They and ε are means over polarisations. The film is free-standing and has that mean ε, and the sunlight is AM1.5G. The sphere is far smaller than the wavelength, and a value for a range is a mean over photon energy.", "The lowest plasmon is taken as the first energy at which ε₁ rises through zero with an ε₂ under 2, or under 5 if that zero is sharp. The strongest peak of energy loss can lie far higher. Over 8 eV ε₁ often grazes zero, so the plasmon can be many eV wide, and another zero could have counted. Its energy hasn't been tested against measurement."], "structure": {"cell": {"a": 9.724, "c": 3.632}, "sites": [["Y", "4g", 0.175, 0.675, 0], ["Ir", "2c", 0, 0.5, 0.5], ["Ir", "8j", 0.0673, 0.2098, 0.5], ["In", "2a", 0, 0, 0], ["Ga", "4g", 0.3765, 0.8765, 0]], "relaxed_in": "r²SCAN", "starting_structure": "a calculated one from the Alexandria database"}, "values": {"unscreened_plasma_energy_of_free_electrons_eV": 3.88, "least_unscreened_plasma_energy_over_polarisations_eV": 2.67, "polarisation_of_plasmon_and_onset": "along c", "lowest_plasmon_eV": 13.18, "interband_onset_eV": null, "reflectance_percent": {"450 nm": 48, "550 nm": 56, "633 nm": 57, "650 nm": 58}, "permittivity_at_633_nm": {"ε1": -0.13, "ε2": 16}, "interband_ε2": {"0.5 eV": 47, "0.75 eV": 50, "1 eV": 38, "1.25 eV": 33, "1.5 eV": 23, "2 eV": 16, "3 eV": 11, "5 eV": 9.4}, "plasmonic_quality_−ε1/ε2_at_633_nm": 0.01, "colour_CIELAB": {"L*": 79, "a*": -2, "b*": 7, "C*": 8}, "sunlight_absorbed_by_an_opaque_piece_percent": 41, "daylight_through_a_10_nm_film_percent": 26, "width_of_hyperbolic_range_eV": 0.0, "absorption_of_a_small_sphere_in_water_um2_per_um3": {"400 to 700 nm": 17, "700 to 1350 nm": 4.4}, "mean_interband_ε2_from_800_to_2500_nm": 38}, "ground_state": {"method": "r²SCAN", "program": "dft", "energy_above_hull_meV_per_atom": 57, "magnetic_order": "none"}, "notes_on_the_results": {"notes": ["The free electrons' plasma energy is 3.88 eV (2.7 across c and 5.6 along c). The plasmon is given for light polarised along c, where the crystal conducts best. That polarisation's ε₁ first rises through zero at 3.20 eV, but with an ε₂ of 8.5 that is too damped to count as a plasmon. The lowest zero that is sharp, or has little loss, is the plasmon at 13.18 eV.", "For light polarised along c, the ε₂ of the transitions between bands is already over 1 at 0.3 eV, the lowest energy that is looked at, so no onset is given. A clear window, in which it stays under 1 just above the plasmon, is looked for only where the plasmon lies under 5 eV.", "At 633 nm, by axis, ε is 7.1 + 19i across c and −15 + 11i along c. Depending on the polarisation, it reflects 48% across c and 76% along c, a contrast of 28 points.", "The absorption of a small sphere of it in water has no strong, clear peak between 0.5 and 5 eV, but rises to 44 μm² per μm³ by 5 eV. The sphere's plasmon needs ε₁ near −3.5 and a small ε₂.", "From 0.82 eV to 2.43 eV, ε₁ is negative for one polarisation and positive for another, and that is the widest of several such stretches. But to count as hyperbolic it has to be larger in size than ε₂ in both, and no such range is 0.05 eV wide. Within that stretch it comes nearest at 2.08 eV, where ε is 8.0 + 19i across c and −11 + 9.7i along c."]}, "run_times": {"this_property": ["r²SCAN single point with independent-particle optics (20 atoms, 192 k-points, 96-point k-mesh for the optics, 322 bands, k·p interpolation between the k-points): 5.6 min on 4 vCPUs (Intel Xeon)."]}}